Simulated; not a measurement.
{"formula": "BaSrMgAsP", "space_group": "Cmc2_1", "property": "relaxed structure and formation energy", "method": {"name": "r²SCAN+rVV10", "program": "dft"}, "notes": ["A learned potential took the relaxation's first steps, and DFT finished it. No distortion of lower symmetry was looked for, except any that an order of spins or orbitals brings, so the crystal may be unstable against one.", "The hull is built from a list of measured and predicted phases of these elements, in the same method. Most of those were relaxed by a learned potential and then loosely by DFT, which in a few left the potential's cell as it was.", "Our list of phases has no other structure of this formula, so none was compared.", "The gap in r²SCAN+rVV10 is typically 20 to 30% too narrow, by our tests."], "structure": {"cell": {"a": 4.484, "b": 17.455, "c": 7.426}, "sites": [["Ba", "4a", 0, 0.1996, 0], ["Sr", "4a", 0, 0.0311, 0.3045], ["Mg", "4a", 0, 0.409, 0.155], ["As", "4a", 0, 0.1649, 0.5683], ["P", "4a", 0, 0.4462, 0.5091]], "relaxed_in": "r²SCAN+rVV10", "before_relaxation": {"source": "a calculated one from the Open Quantum Materials Database", "space_group": "Cmc2_1", "cell": {"a": 4.509, "b": 17.559, "c": 7.524}, "sites": [["Ba", "4a", 0, 0.1996, 0], ["Sr", "4a", 0, 0.0308, 0.3111], ["Mg", "4a", 0, 0.4096, 0.1603], ["As", "4a", 0, 0.1648, 0.5731], ["P", "4a", 0, 0.4461, 0.514]]}}, "values": {"formation_energy_eV_per_atom": -1.272, "energy_above_hull_meV_per_atom": 3, "cohesive_energy_eV_per_atom": 3.79, "band_gap_eV": 1.26, "gap_is_direct": false, "least_direct_gap_eV": 1.47, "density_g_per_cm3": 4.06, "volume_Å3_per_atom": 29.06, "magnetic_order": "none", "dimensions_of_bonding": 3, "is_polar": true, "nearest_neighbours_Å": {"Mg–As": 2.67, "Mg–P": 2.71, "Sr–As": 3.05, "Ba–As": 3.26}, "neighbours": {"Ba": "3 As (1 at 3.26 and 2 at 3.30 Å) and 2 P at 3.39 Å [distorted BaAs₃P₂ square pyramid]", "Sr": "1 As at 3.05 Å and 4 P (2 at 3.09 and 2 at 3.16 Å) [SrAsP₄ square pyramid; 1 more As at 3.84 Å]", "Mg": "2 As at 2.67 Å and 2 P at 2.71 and 2.75 Å [MgAs₂P₂ tetrahedron, angles 99 to 115°]", "As": "2 Mg at 2.67 Å (115° apart), 1 Sr at 3.05 Å and 3 Ba (1 at 3.26 and 2 at 3.30 Å)", "P": "2 Mg at 2.71 and 2.75 Å (127° apart), 4 Sr (2 at 3.09 and 2 at 3.16 Å) and 2 Ba at 3.39 Å"}, "shortest_distances_of_other_pairs_Å": {"Sr–Mg": 3.29, "Ba–Sr": 3.71, "Ba–Mg": 3.83, "Sr–Sr": 3.87}, "lowest_mixture_of_other_formulas": [{"formula": "BaSrMgAs2", "space_group": "Cmc2_1", "share_of_atoms": 0.5, "formation_energy_eV_per_atom": -1.301, "structure_is_by_analogy": true}, {"formula": "BaSrMgP2", "space_group": "Cmc2_1", "share_of_atoms": 0.5, "formation_energy_eV_per_atom": -1.249, "structure_is_from": "OQMD"}], "energy_above_that_mixture_meV_per_atom": 3}, "notes_on_the_results": {"notes": ["Through its 3 As and 2 P, Ba shares edges with 2 Ba, 2 Sr and 3 Mg, and corners with 4 Ba (Ba–As–Ba 91°), 7 Sr and 4 Mg. Through its 1 As and 4 P, Sr shares edges with 2 Ba, 4 Sr and 4 Mg, and corners with 7 Ba, 4 Sr (Sr–P–Sr 143°) and 2 Mg. Through its 2 As and 2 P, Mg shares edges with 3 Ba and 4 Sr, and corners with 4 Ba, 2 Sr and 4 Mg (Mg–As/P–Mg 115 to 127°).", "The formation energy is relative to bcc Ba, fcc Sr (ferromagnetic in r²SCAN+rVV10, unlike the real metal; the moments lower that metal by about 8 meV per Sr atom), hcp Mg, grey As and black P (measured enthalpies usually start from red P or else from white P, which lies higher).", "No moments survive from a start with parallel spins.", "The band gap is indirect, from Γ to the zone-boundary point k = (0, 1, 0). The least direct gap lies at the zone-boundary point k = (0, 1, 0). Here k is in the reciprocal axes of the conventional cell."], "on_the_method": {"known_error": "On compounds with a large volume per atom in our tests, it missed measured formation enthalpies by 0.06 eV per atom and volumes by 1.7% on average. Its competing phases and elements may have used any of our builds. Put on one zero, their energies agreed within 0.13 meV per atom in nine of ten, but about one magnetic run in fifty ended in another state."}}, "run_times": {"relaxation_and_ground_state": ["The learned potential PET-MAD, first guess at the structure, which DFT may not use (10 atoms): 13 s on 4 vCPUs (Intel Xeon).", "r²SCAN+rVV10 single point, 2 runs (10 atoms): 17 s (36 k-points, spin-polarised) and 22 s (160 k-points) on 4 vCPUs (AMD EPYC).", "r²SCAN+rVV10 relaxation (10 atoms, 36 k-points, 7 steps): 27 s on 4 vCPUs (AMD EPYC).", "r²SCAN+rVV10 single point with band energies (10 atoms, 36 k-points, bands at 62 k-points): 9 s on 16 vCPUs (AMD EPYC).", "r²SCAN+rVV10 single point with band energies (10 atoms, 36 k-points, bands at 8 k-points): 13 s on 4 vCPUs (AMD EPYC).", "Together these used 8.5 vCPU-minutes."]}}